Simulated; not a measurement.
{"formula": "InGaSe2", "space_group": "I4/mcm", "property": "surface energy and work function", "of": {"face": "(2 1 1)", "termination": "half a plane of Se, with Se at 0.48 Å beneath it as cut"}, "method": {"name": "r²SCAN+rVV10 on a slab", "program": "dft"}, "notes": ["The cut leaves half of one plane on each side, and a face that ends in a whole plane can have very different values.", "The cut breaks 18.5 In–Se (3.39 Å), 3.1 Ga–Se (2.43 Å) and 1.5 In–In (3.15 Å) bonds per nm², for the two new faces together.", "The slab is bare and stoichiometric. A learned potential (PET-OMat) chose its cut and starting positions, from which r²SCAN+rVV10 relaxed it, with its middle held.", "The remaining notes are on the crystal's structure and ground state.", "A real form can lie above another if it is made at high pressure or temperature. DFT can also misrank two forms, as r²SCAN puts rutile above anatase, and hcp Co above bcc."], "caution": "Some of these results are doubtful; see the notes after them.", "structure": {"cell": {"a": 8.016, "c": 6.296}, "sites": [["In", "4a", 0, 0, 0.25], ["Ga", "4b", 0, 0.5, 0.25], ["Se", "8h", 0.1632, 0.6632, 0]], "relaxed_in": "r²SCAN+rVV10", "starting_structure": "a calculated one from the Materials Project", "slab": {"atoms": 32, "thickness_A": 12.5, "surface_cell": {"a": 6.48, "b": 10.19, "gamma": 79.3}}}, "values": {"surface_energy_J_per_m2": null, "work_function_eV": null}, "ground_state": {"method": "r²SCAN+rVV10", "program": "dft", "energy_above_hull_meV_per_atom": 86, "magnetic_order": "none"}, "notes_on_the_results": {"notes": ["More than 3.5 Å below the face, neighbouring atoms move 0.7 Å against each other as the slab relaxes, so it may no longer be a piece of this crystal. So its figures are unreliable, and none is given as a value.", "The remaining notes are on the crystal's structure and ground state.", "Another structure of this formula, one from the Materials Project in space group I4/mcm too but with its atoms arranged differently, lies 47 meV per atom below the crystal.", "The ground state's bands, in r²SCAN+rVV10, touch or overlap only slightly, and that functional can close a real gap."], "on_the_method": {"known_error": "None applies, since it gives no value."}}, "run_times": {"this_property": ["The learned potential PET-OMat, first guess at the structure, which DFT may not use (8 atoms): 12 s on 4 vCPUs (Intel Xeon).", "The learned potential PET-OMat, screening and relaxations of candidate slabs, 4 runs (at most 112 atoms): from 50 s (1 face) to 4.0 min (13 faces) on 16 vCPUs, summing to 7.8 min.", "r²SCAN+rVV10 relaxation in a fixed cell, 4 runs (cell with vacuum): from 62 s (24 atoms, 36 k-points, 5 steps) to 98 s (40 atoms, 18 k-points, 6 steps) on 16 vCPUs (AMD EPYC), summing to 5.4 min.", "r²SCAN+rVV10 single point, 7 runs: from 22 s (8 atoms, 1,134 k-points) to 88 s (40 atoms, 36 k-points, cell with vacuum) on 16 vCPUs (AMD EPYC), summing to 6.3 min.", "r²SCAN+rVV10 single point with band energies, 3 runs (cell with vacuum): from 60 s (24 atoms, 81 k-points, bands at 20 k-points) to 2.3 min (40 atoms, 36 k-points, bands at 17 k-points) on 16 vCPUs (AMD EPYC), summing to 4.7 min.", "Together these used 6.5 vCPU-hours.", "These runs were for 4 cuts of its faces together."]}}